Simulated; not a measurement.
{"formula": "Zn3O(SO4)2", "space_group": "P2_1/m", "property": "vacancy", "of": {"defect": "O vacancy", "charge": 0}, "method": {"name": "r²SCAN supercell, relaxed in a fixed cell", "program": "dft", "known_error": "In 25 pure metals the vacancy's energy was 0.3 eV from the measured one on average and up to 1.1 eV off, and O's in twelve oxides 0.8 eV and up to 1.9; no alloy or metallic compound was checked, and of magnetic compounds only two oxides, whose O vacancies were 0.3 and 0.9 eV too high."}, "notes": ["Only the neutral defect was calculated, though in a crystal with a gap a charged one may cost less.", "An element's sites are numbered in the order in which the structure lists them.", "The remaining notes are on the crystal's structure and ground state.", "The gap in r²SCAN is typically 20 to 30% too narrow, by our tests."], "values": {"formation_energy_with_its_atom_put_in_its_element_eV": null, "element_as": null, "change_of_net_moment_muB": null}, "structure": {"cell": {"a": 7.397, "b": 6.651, "c": 7.934, "beta": 117.83}, "sites": [["Zn", "2a", 0, 0, 0], ["Zn", "2e", 0.1662, 0.25, 0.7778], ["Zn", "2e", 0.3743, 0.25, 0.2572], ["S", "2e", 0.5556, 0.25, 0.7143], ["S", "2e", 0.8489, 0.25, 0.3], ["O", "2e", 0.1301, 0.25, 0.008], ["O", "2e", 0.3983, 0.25, 0.5135], ["O", "2e", 0.4529, 0.25, 0.8351], ["O", "2e", 0.6333, 0.25, 0.2556], ["O", "2e", 0.9775, 0.25, 0.506], ["O", "4f", 0.1085, 0.5698, 0.7869], ["O", "4f", 0.3108, 0.5703, 0.2422]], "relaxed_in": "r²SCAN", "starting_structure": "a measured one from the Crystallography Open Database"}, "ground_state": {"method": "r²SCAN", "program": "dft", "energy_above_hull_meV_per_atom": 6, "magnetic_order": "none"}, "notes_on_the_results": {"notes": ["Its energy isn't settled. Of the 65 atoms over 5.1 Å away, it moves 1 by more than the 0.5 Å that is allowed. The largest such move is O's 0.55 Å, so the supercell may be too small for it, or the crystal unstable. In a supercell of 112 atoms that repeats every 10.4 Å, the calculation gave 2.75 eV for the vacancy on O3, against O₂ molecules. The vacancy is set against the supercell relaxed without it, which lies 0.16 eV under the undistorted crystal. A lone vacancy's energy in this crystal may be very different, so nothing here counts as a value. A learned potential (PET-OMat) finds the crystal itself ready to distort, as DFT does, so DFT started from the undistorted crystal. Other minima weren't looked for, and one may be lower."]}, "run_times": {"this_property": ["The learned potential PET-OMat, relaxations of a supercell with a vacancy (111 atoms, 7 defect positions): 3.1 min on 16 vCPUs (AMD EPYC).", "r²SCAN relaxation in a fixed cell, 8 runs (9 k-points): from 72 s (111 atoms, 9 steps) to 2.4 min (111 atoms, 14 steps) on 16 vCPUs (AMD EPYC), summing to 13 min.", "r²SCAN single point, 17 runs: from 31 s to 75 s (both of those: 111 atoms, 9 k-points, spin-polarised) on 16 vCPUs (AMD EPYC), summing to 15 min.", "r²SCAN single point, 2 runs (28 atoms): 18 s (48 k-points) and 18 s (36 k-points) on 4 vCPUs (AMD EPYC).", "Together these used 8.2 vCPU-hours.", "Its runs, timed or not, include those on the perfect crystal, but not any shared ones behind its element's energy."]}}